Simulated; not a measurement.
{"formula": "AgAu3In", "space_group": "P2_1/m", "property": "plasma frequency and Fermi velocity", "method": {"name": "r²SCAN", "program": "The DFT code and BoltzTraP2 26.3.1", "known_error": "In our tests on 28 metals, its plasma frequencies missed the measured ones by 13% in the median and were mostly too high, most of all in the magnets Fe and FeSn, at 1.7 and 2.6 times the measured."}, "notes": ["BoltzTraP2 interpolated the bands from 2260 irreducible k-points. The sums over the Fermi surface are at 300 K, without spin–orbit coupling. The plasma frequency is Drude's, unscreened. All electrons are taken to have one mean free path λ, which isn't calculated. Correlations that make electrons heavier are left out."], "structure": {"cell": {"a": 5.138, "b": 4.882, "c": 7.725, "beta": 109.64}, "sites": [["Ag", "2e", 0.2415, 0.25, 0.1835], ["Au", "2e", 0.0554, 0.25, 0.7882], ["Au", "2e", 0.4516, 0.25, 0.5897], ["Au", "2e", 0.6563, 0.25, 0.9897], ["In", "2e", 0.8324, 0.25, 0.3816]], "relaxed_in": "r²SCAN", "starting_structure": "a calculated one from the Alexandria database"}, "values": {"plasma_frequency_eV": 7.06, "rms_fermi_velocity_1e5_m_per_s": 11.2, "resistivity_times_mean_free_path_1e-16_ohm_m2": 11.5, "lowest_plasma_frequency_eV": 5.97, "highest_plasma_frequency_eV": 8.17, "resistivity_times_mean_free_path_along_best_axis_1e-16_ohm_m2": 8.81, "resistivity_times_mean_free_path_along_worst_axis_1e-16_ohm_m2": 15.6}, "ground_state": {"method": "r²SCAN", "program": "dft", "energy_above_hull_meV_per_atom": 40, "magnetic_order": "none"}, "notes_on_the_results": {"notes": ["The plasma frequency is 8.17 eV along b, 6.85 at 2° from a and 5.97 at 2° from the normal to the ab plane, with a root mean square of 7.06. On their own k-mesh, these sums have 0.28 states per eV and atom at the Fermi level.", "The resistivity times λ is 8.81 × 10⁻¹⁶ Ω m² along b, 12.1 along a and 15.6 normal to the ab plane, with a harmonic mean of 11.5."]}, "run_times": {"this_property": ["r²SCAN single point with band energies, 9 runs (10 atoms, 240 k-points): from 9 s (bands at 123 k-points) to 34 s (bands at 320 k-points) on 16 vCPUs, summing to 3.0 min.", "BoltzTraP2, band interpolation and Boltzmann transport, 4 runs (10 atoms, 7 bands): from 13 s (123 irreducible k-points) to 25 s (2,260 irreducible k-points) on 4 vCPUs (AMD EPYC), summing to 65 s.", "Together these used 53 vCPU-minutes."]}}